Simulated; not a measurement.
{"formula": "Cs2Te2", "space_group": "Pbam", "property": "point defect", "of": {"defect": "O on Te's site"}, "method": {"name": "HSE06 supercell at one k-point, with the atoms held where r²SCAN+rVV10 left them after a search in PBEsol, and corrected for its size", "program": "VASP 6.6.1, with our DFT code for the band gap and the permittivities, and pydefect 0.10.1 for the correction", "known_error": "This sort of defect wasn't checked systematically, but donors' levels deeper than 0.1 eV were 0.3 eV from measured ones on average, and anion vacancies' 0.5 eV; it binds localised holes less deeply than our study in r²SCAN, by up to 2 eV in the widest gaps."}, "notes": ["Charges from +2 to −2 were calculated, in a supercell of 48 atoms whose images lie 12.1 Å apart. There, at one mean-value k-point, away from Γ, VASP relaxed 16 defect structures with PBEsol, and then, with r²SCAN+rVV10, the best at each charge that the defect held. A relaxation stops, often at its first step in the second functional, once it is predicted to gain under 4 meV more in the first or 8 meV in the second, and that gain is counted. One that runs out of steps may have up to 50 meV left. The size correction (after Kumagai and Oba) uses a static permittivity of 6.8 to 9.4 by axis.", "The remaining notes are on the crystal's structure and ground state.", "The gap in r²SCAN+rVV10 is typically 20 to 30% too narrow, by our tests."], "caution": "Some of these results are doubtful; see the notes after them.", "values": {"host_band_gap_eV": 1.83, "stable_charges": null, "transition_levels": [{"charges": "0/-2", "above_valence_band_eV": null, "below_conduction_band_eV": null}]}, "structure": {"cell": {"a": 6.075, "b": 11.538, "c": 4.993}, "sites": [["Cs", "4g", 0.1645, 0.1379, 0], ["Te", "4h", 0.1374, 0.4024, 0.5]], "relaxed_in": "r²SCAN+rVV10", "starting_structure": "a calculated one from the Materials Project"}, "ground_state": {"method": "r²SCAN+rVV10", "program": "our DFT code", "energy_above_hull_meV_per_atom": 0, "magnetic_order": "none"}, "notes_on_the_results": {"notes": ["VASP then ran HSE06 on four of the defect's structures and on the perfect cell, with the atoms held. Those are the states that were stable in r²SCAN or might become so, and the hybrid hasn't tested any other charge. The valence-band top is the perfect cell's highest level, moved by r²SCAN's step from its k-point to the true top, and the gap of 1.8 eV is HSE06's by our DFT code. These values leave out spin–orbit coupling, which narrows the ground state's gap by 0.06 eV.", "The study in r²SCAN has these doubts. At a charge of −2, but for the move of the conduction-band bottom to HSE06's, electrons are bound hardly more deeply than in the perfect crystal, if at all, and may lie on the host. So that charge isn't counted. Whether a charge more negative than 0 is stable isn't known, since that turns on an energy that this method can't give. The hybrid ran only on its structures, so a level beside a charge of −2 isn't settled here either.", "As the Fermi level rises through the gap, the defect's charge seems to go from 0 to −2. (0/−2) isn't settled, and came out 1.35 eV above the valence-band top and 0.48 eV below the conduction-band bottom. It takes more than one electron at once, but there the charge −1 lies 0.06 eV higher, so near that a negative U isn't shown. No positive state was found to be stable in the gap (though the crossing (+1/0) lies only 0.16 eV inside the valence band).", "Counting from the valence-band top, the study from r²SCAN+rVV10's energies, in the same gap, has (+1/0) at 0.28 eV; (0/−2) at 1.26 eV. That study's energy at a charge of +1 isn't plain r²SCAN's, whose self-interaction tends to spread a carrier. The trapped hole's energy is taken from its orbital, as calculated in the same structure without that carrier. Not all of that study's levels are settled.", "At a charge of 0, it has 1 Te at 2.03 Å, where Te had 1 Te at 2.80 Å, and lies 1.4 Å off the site. At a charge of −2, it has 1 Te at 2.07 Å, where Te had 1 Te at 2.80 Å (of which 1 Te is now 4.23 Å away), and lies 2.2 Å off the site.", "At a charge of −2, HSE06 leaves a force of 0.8 eV/Å, net of any in the perfect cell, on an atom, so that state might gain up to some tenths of an eV by relaxing.", "At a charge of −2 it has moved so far that it is really an interstitial beside a vacancy. An electron that might trap itself beside it wasn't sought. Only the nearest neighbours are listed, so longer bonds may be left out.", "The remaining notes are on the crystal's structure and ground state.", "Only estimates put some other structures of this formula higher, so one may still be lower. They rest on stored DFT results in our DFT code's r²SCAN and VASP's r²SCAN, shifted by a fit to the scale of our DFT code's r²SCAN+rVV10. Only the shift depends on structures that a learned potential relaxed."]}, "run_times": {"this_property": ["Our DFT code, r²SCAN single point, 2 runs (8 atoms): 5 s (24 k-points) and 7 s (120 k-points) on 4 vCPUs (AMD EPYC 9R45).", "Our DFT code, r²SCAN single point with band energies, 4 runs (8 atoms): from 5 s (24 k-points, bands at 17 k-points) to 22 s (24 k-points, bands at 71 k-points) on 4 vCPUs, summing to 65 s.", "Our DFT code, HSE06 single point with band energies (8 atoms, 64 k-points, bands at 3 k-points): 1.8 min on 32 vCPUs (AMD EPYC).", "Our DFT code, r²SCAN DFPT Γ-point phonons, permittivity and Born charges with their ground state (8 atoms, 64 k-points, further k-points of its own for the field's response): 3.8 min on 4 vCPUs (Intel Xeon 6975P-C).", "pydefect, finite-size charge corrections, 27 runs: 2 to 4 s each on 4 vCPUs, summing to 74 s.", "Its runs, timed or not, include those on the perfect crystal, and the semilocal search for the defect's structures."]}}